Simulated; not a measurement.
{"conductor": "Ru (hcp)", "grain_boundary": "asymmetric 77° boundary (9 -5 -4 -3)/(-3 8 -5 -7)", "guest": "O", "series": ["One O atom in each repeat of the asymmetric 77° boundary (9 -5 -4 -3)/(-3 8 -5 -7) of Ru (hcp)"], "method_of_the_energies": "Plane-wave PAW DFT in our DFT code, at 0 K, without vibrations or spin–orbit coupling. The periodic cell has 204 atoms, and two boundaries about 15 Å apart, which an inversion makes alike. r²SCAN relaxed its atoms (to 0.015 eV/Å, on a coarser mesh, and without the program's test for saddles) and its third vector. The energies are single points on a mesh of 24 k-points in the whole zone, in a single layer along the normal, with a Gaussian smearing of 0.15 eV extrapolated to none, and with the search for lower electronic states on. Those in PBEsol and RPBE are on r²SCAN's structures, scaled evenly to each method's own bulk volume. The plane waves fade out smoothly around 540 eV in r²SCAN, 510 eV in PBEsol and 510 eV in RPBE. The segregation energy is the cost of moving the guest to the boundary from the perfect crystal, so a negative one favours the boundary. In the perfect crystal the guest has the lowest of 3 forms that r²SCAN relaxed, in holes that a learned potential proposed or in an atom's place. That cell is fixed, and has 144 sites and 66 k-points. Any of the host's atoms that are gained or lost count at the bulk's energy. The clean boundary has the same cutoffs and k-points.", "method_of_the_resistance": "Landauer transmission at zero bias between two semi-infinite perfect crystals, from plane-wave PAW DFT in our DFT code, in r²SCAN, PBEsol and LAK (the meta-GGA of Lebeda, Aschebrock and Kümmel), all on one structure. The junction's potential comes from a slab of 306 atoms, with about 15 Å or more of each crystal, k-points that span 38 Å or more, a Gaussian smearing of 0.1 eV and no search for lower electronic states. Each crystal's potential comes from a bulk run of its own. The plane waves fade out smoothly around 540 eV in r²SCAN, 510 eV in PBEsol and 570 eV in LAK. The conductance per area, G, is averaged over the electrons' energies at 300 K, with the atoms at rest, and is summed over 62 inequivalent k-points in r²SCAN, on a fixed mesh of 12×10. With G₁ and G₂ the perfect crystals' ballistic conductances, the specific resistance is 1/G − (1/G₁ + 1/G₂)/2, a formula that takes the arriving electrons' directions to be randomised. 1 fΩ m² is 10⁻¹⁵ Ω m². The junction is one boundary of the periodic cell, cut midway to the next on each side, and not relaxed again. The program's second, refined self-consistent run was left out.", "structure_found_by": "The clean boundary is the lowest that r²SCAN relaxed after a search on learned potentials. The learned potential PET-MAD relaxed one O atom in each of 128 of the boundary's holes, which gave 116 unlike sites that lie within 4 Å of its plane and beside a disturbed atom. This series takes that potential's three lowest, and others spread evenly over its ranks. This one was number 110 from the lowest, and r²SCAN relaxed it, with no annealing. The guests repeat with the cell.", "tests": "For three lone O and C atoms at such boundaries in Ru and Cu, finer meshes at the boundary changed the segregation energy by at most 0.025 eV (2.5%). A finer sum over k-points, with 15 Å of each crystal in place of 11, changed the added resistance by at most 3% of itself. Thicker grains weren't tested with a guest. Without one, grains about 1.7 times as thick changed the resistance by 7% in MoSi2, by 4% in Cu and by under 2% in seven other conductors. On 15 ordered grain boundaries in 11 conductors, 25 Å of each crystal in the slab changed the resistance by at most 0.5%. As a second code, SIESTA with TBtrans repeated 21 of our smaller general boundaries and faults in PBEsol, on the same structures and by the same formula. Of those, 9 had guests, and all were drawn at random. Our DFT code's whole resistance differed from SIESTA's by a median 0.9%, and by at most 19%.", "lab_check": "We found no usable measurement of what a known amount of an impurity adds to a boundary's resistance. On elemental metals' clean boundaries this method missed its lab check, as in earlier studies, since real polycrystals resisted up to several times as much. These energies haven't been compared with measurements.", "geometry": {"chosen": "At random, from the boundaries with unlike planes on the two sides that fit a small periodic cell, are turned by over 15° and lie over 10° from a symmetric one. It stands for a general boundary, but isn't a draw from a real film's.", "lower grain": {"plane": "(9 -5 -4 -3)", "along_x": "[-1 -4 5 -3]"}, "upper grain": {"plane": "(-3 8 -5 -7)", "along_x": "[-4 -1 5 -3]"}, "disorientation_deg": 77, "that_smallest_equivalent_rotation's_axis_from_the_boundary's_normal_deg": 36, "largest_strain_of_either_grain_in_the_plane_percent": 0.14, "r²SCAN_lattice_constants_A": [2.704, 2.704, 4.262]}, "guests_per_nm2": 1.09, "segregation_energy_eV": {"r²SCAN": -0.04, "PBEsol": -0.07, "RPBE": -0.06}, "second_code": {"about": "The segregation energy in eV, from r²SCAN single points without spin in both programs, on the same structures and the same coarser k-points. VASP's cutoff is 600 eV.", "our DFT code": 0.003, "VASP": 0.004}, "resistance": {"r²SCAN": {"specific_resistance_fOhm_m2": 0.736, "conductance_per_fOhm_m2": 0.7333, "perfect_crystal's_ballistic_conductance_per_fOhm_m2": {"lower grain": 1.53, "upper grain": 1.66}, "percent_of_channels_reflected": {"lower grain": 52.2, "upper grain": 55.7}, "percent_that_must_reflect_for_want_of_a_channel_at_the_same_wavevector_of_this_cell": {"lower grain": 1.0, "upper grain": 8.0}, "change_in_the_resistance_on_every_other_k_point_percent": -0.7}, "PBEsol": {"specific_resistance_fOhm_m2": 0.74, "conductance_per_fOhm_m2": 0.7293, "perfect_crystal's_ballistic_conductance_per_fOhm_m2": {"lower grain": 1.53, "upper grain": 1.65}, "percent_of_channels_reflected": {"lower grain": 52.2, "upper grain": 55.7}, "percent_that_must_reflect_for_want_of_a_channel_at_the_same_wavevector_of_this_cell": {"lower grain": 1.0, "upper grain": 8.0}, "change_in_the_resistance_on_every_other_k_point_percent": -0.7}, "LAK": {"specific_resistance_fOhm_m2": 0.741, "conductance_per_fOhm_m2": 0.7309, "perfect_crystal's_ballistic_conductance_per_fOhm_m2": {"lower grain": 1.53, "upper grain": 1.66}, "percent_of_channels_reflected": {"lower grain": 52.3, "upper grain": 56.0}, "percent_that_must_reflect_for_want_of_a_channel_at_the_same_wavevector_of_this_cell": {"lower grain": 1.0, "upper grain": 9.0}, "change_in_the_resistance_on_every_other_k_point_percent": -0.6}}, "its_range_across_methods_as_percent_of_their_mean": 0.7, "resistivity_that_one_such_boundary_across_a_line_every_10_nm_would_add_uOhm_cm": {"r²SCAN": 7.36, "PBEsol": 7.4, "LAK": 7.41}, "the_clean_boundary": {"r²SCAN_energy_J_m2": 1.85, "specific_resistance_fOhm_m2": {"r²SCAN": 0.704, "PBEsol": 0.706, "LAK": 0.713}}, "added_resistance": {"fOhm_m2": {"r²SCAN": 0.032, "PBEsol": 0.034, "LAK": 0.028}, "as_percent_of_the_clean": {"r²SCAN": 4.5, "PBEsol": 4.8, "LAK": 4.0}, "agreement": "Every method has the resistance rise.", "fOhm_m2_on_every_other_k_point": {"r²SCAN": 0.034, "PBEsol": 0.035, "LAK": 0.03}}, "the_boundary": {"about": "In r²SCAN, against the perfect crystal with as many atoms. An atom is disturbed if its dozen or so nearest neighbours lie, as a root mean square, over 0.26 Å from their places on either side. Those counts, the distances and the holes are of the host's atoms alone. A guest's neighbours reach to 1.25 times its shortest bond to another element, allowing for the atoms' sizes.", "guests": [{"height_over_the_boundary's_plane_A": -0.6, "neighbours_A": [["Ru", 1.89], ["Ru", 1.89], ["Ru", 1.91], ["Ru", 1.92]], "Voronoi_volume_A3": 9.9, "Bader_charge_e": -0.97}], "the_guest_in_the_bulk": {"sort": "an added atom", "neighbours_A": [["Ru", 1.88], ["Ru", 1.91], ["Ru", 1.91], ["Ru", 1.91]], "Voronoi_volume_A3": 9.9, "Bader_charge_e": -0.98}, "farthest_that_a_host_atom_moved_A": 0.37, "with_the_guests": {"repeat's_area_A2": 92.0, "excess_volume_A3_per_A2": 0.35, "disturbed_atoms_per_nm2": 33.7, "thickness_of_their_layer_A": 5.5, "change_in_pairs_within_3.24_A_per_nm2": {"Ru–Ru": -22.8}, "shortest_distances_A": {"Ru–Ru": {"here": 2.32, "in_the_bulk": 2.64}}, "roomiest_hole's_distance_to_its_atoms_A": {"here": 2.19, "in_the_bulk": 1.89}}, "clean": {"repeat's_area_A2": 92.0, "excess_volume_A3_per_A2": 0.25, "disturbed_atoms_per_nm2": 32.6, "thickness_of_their_layer_A": 5.1, "change_in_pairs_within_3.24_A_per_nm2": {"Ru–Ru": -18.5}, "shortest_distances_A": {"Ru–Ru": {"here": 2.28, "in_the_bulk": 2.64}}, "roomiest_hole's_distance_to_its_atoms_A": {"here": 2.13, "in_the_bulk": 1.89}}}, "structure": {"repeat_in_the_plane_A": [[8.3278, 0.0, 0.0], [-1.3171, 11.0508, 0.0]], "lower_crystal": {"fills_the_heights_below_A": 0.0, "vectors_A": [[8.3278, 0.0, 0.0], [-1.3171, 11.0508, 0.0], [3.945, -2.4985, 0.2934]], "atoms_A": [["Ru", 7.779, 4.22, -0.171], ["Ru", 7.121, 1.834, 0.758]]}, "atoms_between_A": [["Ru", -0.762, 6.84, 0.14], ["Ru", 3.398, 1.713, 0.146], ["Ru", 6.022, 10.281, 0.4], ["Ru", 3.179, 4.326, 0.468], ["Ru", 1.646, 7.782, 0.692], ["Ru", 7.121, 1.828, 0.777], ["Ru", 5.584, 5.268, 0.999], ["Ru", 1.419, 10.388, 1.05], ["Ru", 1.202, 2.764, 1.306], ["Ru", 5.366, 7.889, 1.328], ["Ru", 5.151, 0.279, 1.589], ["Ru", 0.992, 5.378, 1.626], ["Ru", -0.553, 8.849, 1.876], ["Ru", 4.938, 2.877, 1.948], ["Ru", 3.392, 6.324, 2.187], ["Ru", 0.547, 0.394, 2.251], ["Ru", 7.342, 3.818, 2.515], ["Ru", 3.166, 8.95, 2.517], ["Ru", 7.107, 6.467, 2.722], ["Ru", 2.964, 1.338, 2.816], ["Ru", 5.596, 9.906, 3.045], ["Ru", 2.738, 3.924, 3.09], ["Ru", 1.188, 7.403, 3.326], ["Ru", 6.689, 1.442, 3.427], ["Ru", 5.134, 4.837, 3.654], ["Ru", 0.987, 10.039, 3.699], ["Ru", 4.954, 7.495, 3.938], ["Ru", 0.757, 2.352, 3.977], ["Ru", 3.376, 10.961, 4.25], ["Ru", 0.596, 4.932, 4.283], ["Ru", -0.975, 8.524, 4.485], ["Ru", 4.548, 2.455, 4.624], ["Ru", 2.903, 5.968, 4.757], ["Ru", 0.176, 0.018, 4.958], ["Ru", 2.673, 8.6, 5.08], ["Ru", 6.918, 6.113, 5.167], ["Ru", 6.913, 3.42, 5.181], ["Ru", 5.058, 9.516, 5.538], ["Ru", 2.577, 0.966, 5.548], ["Ru", 2.235, 3.544, 5.66], ["Ru", 0.782, 7.047, 5.964], ["Ru", 6.323, 1.047, 6.073], ["O", 5.413, 5.968, 6.298], ["Ru", 4.552, 4.283, 6.341], ["Ru", 0.564, 9.643, 6.352], ["Ru", 4.082, 7.294, 6.656], ["Ru", 0.451, 2.028, 6.753], ["Ru", 3.126, 10.526, 7.016], ["Ru", 0.136, 4.668, 7.035], ["Ru", 4.39, 2.07, 7.584], ["Ru", 5.993, 9.033, 7.599], ["Ru", 6.65, 6.485, 7.666], ["Ru", 2.556, 3.942, 8.043], ["Ru", 2.004, 6.537, 8.066], ["Ru", -0.701, 10.845, 8.275], ["Ru", -0.009, 8.242, 8.33], ["Ru", 6.884, 1.461, 8.494], ["Ru", 6.271, 4.015, 8.506], ["Ru", 3.729, 8.396, 8.866], ["Ru", 4.314, 5.779, 8.878], ["Ru", 1.717, 10.095, 9.089], ["Ru", 2.337, 1.588, 9.114], ["Ru", 0.32, 3.291, 9.333], ["Ru", -0.213, 5.836, 9.512], ["Ru", 5.456, 10.222, 9.763], ["Ru", 6.104, 7.666, 9.809], ["Ru", 4.741, 0.877, 9.97], ["Ru", 4.121, 3.416, 10.027], ["Ru", 2.157, 5.189, 10.328], ["Ru", 1.505, 7.772, 10.356], ["Ru", -0.486, 9.502, 10.625], ["Ru", 0.16, 1.01, 10.628], ["Ru", 6.513, 2.748, 10.843], ["Ru", 5.877, 5.275, 10.922], ["Ru", 3.907, 7.042, 11.183], ["Ru", 3.233, 9.628, 11.225], ["Ru", 2.573, 0.294, 11.43], ["Ru", 1.916, 2.83, 11.465], ["Ru", -0.046, 4.583, 11.773], ["Ru", -0.689, 7.169, 11.841], ["Ru", 5.642, 8.927, 12.085], ["Ru", 6.303, 0.43, 12.109], ["Ru", 4.332, 2.152, 12.315], ["Ru", 3.682, 4.709, 12.394], ["Ru", 1.714, 6.457, 12.658], ["Ru", 1.049, 9.033, 12.7], ["Ru", -0.934, 10.778, 12.94], ["Ru", -0.268, 2.265, 12.975], ["Ru", 6.091, 4.007, 13.219], ["Ru", 5.429, 6.573, 13.273], ["Ru", 3.454, 8.324, 13.528], ["Ru", 2.798, 10.88, 13.555], ["Ru", 2.143, 1.578, 13.8], ["Ru", 1.487, 4.127, 13.858], ["Ru", -0.489, 5.875, 14.111], ["Ru", 7.18, 8.44, 14.167], ["Ru", 5.206, 10.185, 14.408], ["Ru", 5.861, 1.688, 14.444], ["Ru", 3.892, 3.431, 14.689], ["Ru", 3.237, 5.991, 14.747], ["Ru", 1.261, 7.742, 14.991], ["Ru", 0.601, 10.302, 15.035]], "upper_crystal": {"fills_the_heights_above_A": 15.157, "vectors_A": [[-8.3278, 0.0, 0.0], [1.3171, -11.0508, 0.0], [-2.6312, 4.303, 0.2932]], "atoms_A": [["Ru", 0.603, 10.297, 15.035], ["Ru", -0.927, 10.769, 12.933]]}}, "run_times": ["relaxations of the guest in the boundary's holes, on the learned potential PET-MAD (204 atoms): 318 s on 32 vCPUs (Intel Xeon).", "r²SCAN relaxation of the boundary with its guest, in our DFT code (204 atoms): 20 s on one H200.", "r²SCAN single points of the grains' perfect crystals, in our DFT code, 2 runs (2 atoms): 6 to 12 s each on one H200.", "r²SCAN relaxation of the clean boundary, in our DFT code (202 atoms): 14 s on one H200.", "relaxations of the guest in the perfect crystal's holes, on the learned potential PET-MAD (145 atoms): 95 s on 16 vCPUs (Intel Xeon).", "r²SCAN relaxation of the guest in the perfect crystal, in our DFT code, 3 runs (144 to 145 atoms): 184 to 344 s each on 16 vCPUs (AMD EPYC).", "r²SCAN single point of the perfect supercell, in our DFT code (144 atoms): 56 s on 16 vCPUs (AMD EPYC).", "r²SCAN single point of the guest in the perfect crystal, in our DFT code (145 atoms): 90 s on one H200.", "r²SCAN single point of the perfect supercell, in our DFT code (144 atoms): 72 s on one H200.", "PBEsol relaxation of the bulk, in our DFT code (2 atoms): 8 s on 16 vCPUs (AMD EPYC).", "PBEsol single point of the guest in the perfect crystal, in our DFT code (145 atoms): 56 s on one H200.", "PBEsol single point of the perfect supercell, in our DFT code (144 atoms): 40 s on one H200.", "RPBE relaxation of the bulk, in our DFT code (2 atoms): 9 s on 16 vCPUs (AMD EPYC).", "RPBE single point of the guest in the perfect crystal, in our DFT code (145 atoms): 57 s on one H200.", "RPBE single point of the perfect supercell, in our DFT code (144 atoms): 44 s on one H200.", "r²SCAN single point of the bicrystal with its guests, in our DFT code (204 atoms): 295 s on one H200.", "PBEsol single point of the bicrystal with its guests, in our DFT code (204 atoms): 44 s on one H200.", "PBEsol single points of the grains' perfect crystals, in our DFT code (2 atoms): 9 s on one H200.", "RPBE single point of the bicrystal with its guests, in our DFT code (204 atoms): 67 s on one H200.", "RPBE single points of the grains' perfect crystals, in our DFT code (2 atoms): 10 s on one H200.", "r²SCAN single point of the bicrystal, in our DFT code (202 atoms): 90 s on one H100.", "PBEsol single point of the bicrystal, in our DFT code (202 atoms): 56 s on one H200.", "RPBE single point of the bicrystal, in our DFT code (202 atoms): 45 s on one H200.", "r²SCAN transmission in our DFT code, 2 runs (305 to 306 atoms): 259 to 265 s each on one H200.", "PBEsol transmission in our DFT code, 2 runs (305 to 306 atoms): 231 to 241 s each on one H200.", "LAK transmission in our DFT code, 2 runs (305 to 306 atoms): 287 to 295 s each on one H200.", "r²SCAN relaxation of the boundary with its guests taken out again, in our DFT code (202 atoms): 21 s on one H200."]}